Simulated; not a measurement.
{"formula": "K2MnGeCl6", "space_group": "P-1", "property": "effective masses", "method": {"name": "r²SCAN+U+rVV10 without spin–orbit coupling or phonons, as the bare bands' conductivity masses, averaged over each edge's carriers at 300 K", "program": "The DFT code and BoltzTraP2 26.3.1", "known_error": "We have no test on magnets, whose masses depend strongly on the functional and the U."}, "notes": ["A carrier's mass is the harmonic mean over directions.", "The distance to the next band is the least at one k-point, among the states within 0.1 eV of the edge.", "The moments are held in their order, which a real crystal may have lost at 300 K. Another order, even of nearly the same energy, can halve or double a heavy mass.", "These masses can depend strongly on the U, and with the same U two codes differed by a quarter in one of our tests. Real carriers in such a crystal may hop as small polarons, which are left out.", "The remaining notes are on the crystal's structure and ground state.", "In our tests on five chlorides and bromides, the gap in r²SCAN with a U was up to 1.5 eV too narrow.", "r²SCAN+U+rVV10 can choose the wrong magnetic order, or give one to a crystal that really has none."], "values": {"electron_mass_mₑ": 0.82, "electron_masses_by_direction_mₑ": {"at 11° from the normal to the ab plane": 0.49, "at 19° from [1−10]": 1.0, "at 17° from [110]": 1.5}, "electron_density_of_states_mass_mₑ": 1.2, "effective_density_of_conduction_states_at_300_K_per_cm3": 3.4e+19, "distance_to_the_next_conduction_band_of_its_spin_eV": 0.29, "hole_mass_mₑ": 1.5, "hole_masses_by_direction_mₑ": {"at 26° from [011]": 0.86, "at 3° from b": 1.5, "at 2° from the normal to the bc plane": 5.7}, "hole_density_of_states_mass_mₑ": 1.9, "effective_density_of_valence_states_at_300_K_per_cm3": 6.7e+19, "distance_to_the_next_valence_band_of_its_spin_eV": 0.36}, "structure": {"cell": {"a": 7.046, "b": 7.045, "c": 7.17, "alpha": 119.41, "beta": 119.09, "gamma": 90.12}, "sites": [["K", "2i", 0.2413, 0.7577, 0.4995], ["Mn", "1a", 0, 0, 0], ["Ge", "1e", 0.5, 0.5, 0], ["Cl", "2i", 0.1799, 0.6922, 0.9973], ["Cl", "2i", 0.2269, 0.2264, 0.4907], ["Cl", "2i", 0.3214, 0.1965, 0.0304]], "relaxed_in": "r²SCAN+U+rVV10 (U = 1.7 eV on Mn)", "starting_structure": "a calculated one from the Alexandria database"}, "ground_state": {"method": "r²SCAN+U+rVV10", "program": "dft", "energy_above_hull_meV_per_atom": 43, "magnetic_order": "antiferromagnetic"}, "notes_on_the_results": {"notes": ["The magnetic cell is twice as large as the crystal's primitive cell. That folds the bands, so the next band can be the same one, brought from another wavevector."]}, "run_times": {"this_property": ["r²SCAN+U+rVV10 single point with band energies, 6 runs (20 atoms, 96 k-points, spin-polarised): from 17 s (bands at 56 k-points) to 1.8 min (bands at 320 k-points) on 16 vCPUs, summing to 4.6 min.", "BoltzTraP2, band interpolation and Boltzmann transport (20 atoms, 10 bands, 684 irreducible k-points): 36 s on 4 vCPUs (AMD EPYC).", "Together these used 76 vCPU-minutes."]}}